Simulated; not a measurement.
{"series": "Capture at the (+1/0) level of F_i in wurtzite GaN, alone and with a neighbouring defect", "what_changes": "the neighbour", "about": "These values are gathered from the members' own records, and the series may have further members that aren't given here. A pair of members is compared in the methods that have both. The methods disagree on it if two put it in opposite orders, each by more than any stated margin, and it's otherwise too close to tell if one is within that margin. Signs are counted likewise. A percentage is null where the mean size is within the margin. Agreement between methods doesn't show that they're right.", "quantities": [{"quantity": "the level above the valence band, in eV", "methods_and_checks": ["DFT, in supercells of 120 to 224 sites, with the screened hybrid HSE06, r²SCAN with 1/ε∞ of exact exchange (DD-r²SCAN), the middle-range hybrid HISS and plain r²SCAN. Each has its own band edges and its own curves, along the line between the two charges' minima. A small v is a vacancy. HSE06's levels passed their lab check, missing 55 measured ones, mostly in Si, Ge and GaN, by 0.13 eV on average (10% of the gap), while HISS's and r²SCAN's failed it. HSE06's differences within a host missed by 0.14 eV, nearly their own mean size, its only three in oxides were about 0.4 eV too shallow, and no gate oxide or silicon nitride was checked."], "members": [{"member": "F_i", "note": "0 is never the stable charge. Its own record has further notes.", "DD-r²SCAN": 0.77, "r²SCAN": 0.04}, {"member": "v_Ga–F_i", "note": "Its own record has further notes. The search for starts, in HSE06 or r²SCAN, met a state well under its own lowest v_Ga–F_i(0), at this charge or another, in which the host had rearranged further or another defect had formed. That state wasn't taken as a start."}, {"member": "Li_Ga–F_i", "note": "Its own record has further notes. It's outside the gap in r²SCAN. The search for starts, in HSE06 or r²SCAN, met a state well under its own lowest Li_Ga–F_i(+1), at this charge or another, in which the host had rearranged further or another defect had formed. That state wasn't taken as a start. The search for starts, in HSE06 or r²SCAN, met a state well under its own lowest Li_Ga–F_i(0), at this charge or another, in which the host had rearranged further or another defect had formed. That state wasn't taken as a start.", "DD-r²SCAN": 0.68, "HISS": 0.8, "r²SCAN": -0.05}, {"member": "Be_Ga–F_i", "note": "Its own record has further notes. It's outside the gap in r²SCAN. The search for starts, in HSE06 or r²SCAN, met a state well under its own lowest Be_Ga–F_i(+1), at this charge or another, in which the host had rearranged further or another defect had formed. That state wasn't taken as a start."}, {"member": "B_Ga–F_i", "note": "Its own record has further notes. The search for starts, in HSE06 or r²SCAN, met a state well under its own lowest B_Ga–F_i(+1), at this charge or another, in which the host had rearranged further or another defect had formed. That state wasn't taken as a start.", "DD-r²SCAN": 1.32, "HISS": 1.51, "r²SCAN": 0.41}, {"member": "F_i–F_i", "note": "0 is never the stable charge.", "DD-r²SCAN": 2.3, "HISS": 2.45, "r²SCAN": 1.48}, {"member": "Al_Ga–F_i", "note": "0 is never the stable charge. Its own record has further notes.", "DD-r²SCAN": 0.73, "HISS": 1.03, "r²SCAN": 0.02}, {"member": "P_N–F_i", "note": "0 is never the stable charge. Its own record has further notes.", "DD-r²SCAN": 1.9, "HISS": 2.23, "r²SCAN": 1.04}, {"member": "Ca_Ga–F_i", "note": "Its own record has further notes. In Ca_Ga–F_i(+1), Ca has left its site. It's outside the gap in r²SCAN. The search for starts, in HSE06 or r²SCAN, met a state well under its own lowest Ca_Ga–F_i(+1), at this charge or another, in which the host had rearranged further or another defect had formed. That state wasn't taken as a start.", "DD-r²SCAN": 0.32, "HISS": 0.61}, {"member": "Sc_Ga–F_i", "note": "0 is never the stable charge. Its own record has further notes. It's outside the gap in r²SCAN. The search for starts, in HSE06 or r²SCAN, met a state well under its own lowest Sc_Ga–F_i(+1), at this charge or another, in which the host had rearranged further or another defect had formed. That state wasn't taken as a start.", "DD-r²SCAN": 0.65, "HISS": 0.96, "r²SCAN": -0.08}, {"member": "Mn_Ga–F_i", "DD-r²SCAN": 0.65}, {"member": "Ge_Ga–F_i", "note": "+1 is never the stable charge. It's outside the gap in r²SCAN.", "HISS": 0.67}, {"member": "Cd_Ga–F_i", "note": "Its own record has further notes. It's outside the gap in r²SCAN. The search for starts, in HSE06 or r²SCAN, met a state well under its own lowest Cd_Ga–F_i(+1), at this charge or another, in which the host had rearranged further or another defect had formed. That state wasn't taken as a start.", "r²SCAN": -0.05}, {"member": "Sn_Ga–F_i", "note": "It's outside the gap in r²SCAN.", "DD-r²SCAN": 0.48, "HISS": 0.67, "r²SCAN": -0.32}]}, {"quantity": "the mean of the two charges' relaxation energies, in eV", "methods_and_checks": ["DFT, in supercells of 120 to 224 sites, with the screened hybrid HSE06, r²SCAN with 1/ε∞ of exact exchange (DD-r²SCAN), the middle-range hybrid HISS and plain r²SCAN. Each has its own band edges and its own curves, along the line between the two charges' minima. A small v is a vacancy. These missed their lab check: 20 in HSE06, mostly in GaN, were too large by 0.17 eV on average (53% of their mean), as an offset and not a factor, though changes within a host were good to 28%."], "members": [{"member": "F_i", "note": "0 is never the stable charge. Its own record has further notes. HSE06's, DD-r²SCAN's and r²SCAN's rest on an extended curve. In r²SCAN the relaxation energy of F_i(+1) is from a calculated point that the curves leave out, where the carrier has partly spread.", "DD-r²SCAN": 2.66}, {"member": "v_Ga–F_i", "note": "Its own record has further notes. In HSE06, DD-r²SCAN and HISS v_Ga–F_i(0) changes its electronic state on the way to the conduction band, probably as its remaining hole hops to the carrier's atom.", "r²SCAN": 0.34}, {"member": "Li_Ga–F_i", "note": "Its own record has further notes. HSE06's, DD-r²SCAN's and r²SCAN's rest on an extended curve. In HSE06, DD-r²SCAN, HISS and r²SCAN Li_Ga–F_i(0) changes its electronic state on the way to the conduction band, probably as its remaining hole hops to the carrier's atom.", "DD-r²SCAN": 0.83, "HISS": 0.94}, {"member": "Be_Ga–F_i", "note": "Its own record has further notes. HSE06's, DD-r²SCAN's and r²SCAN's rest on an extended curve.", "DD-r²SCAN": 1.3}, {"member": "B_Ga–F_i", "note": "Its own record has further notes. HSE06's, DD-r²SCAN's, HISS's and r²SCAN's rest on an extended curve.", "HISS": 2.18}, {"member": "F_i–F_i", "note": "0 is never the stable charge.", "DD-r²SCAN": 0.76, "r²SCAN": 0.7}, {"member": "Al_Ga–F_i", "note": "0 is never the stable charge. Its own record has further notes. HSE06's, DD-r²SCAN's, HISS's and r²SCAN's rest on an extended curve. In r²SCAN the relaxation energy of Al_Ga–F_i(+1) is from a calculated point that the curves leave out, where the carrier has partly spread.", "DD-r²SCAN": 2.53, "HISS": 2.95}, {"member": "P_N–F_i", "note": "0 is never the stable charge. Its own record has further notes. HSE06's and r²SCAN's rest on an extended curve.", "DD-r²SCAN": 1.9, "HISS": 2.06, "r²SCAN": 1.66}, {"member": "Ca_Ga–F_i", "note": "Its own record has further notes. In Ca_Ga–F_i(+1), Ca has left its site. HSE06's, DD-r²SCAN's and HISS's rest on an extended curve.", "DD-r²SCAN": 2.34, "HISS": 2.79}, {"member": "Sc_Ga–F_i", "note": "0 is never the stable charge. Its own record has further notes. HSE06's, DD-r²SCAN's, HISS's and r²SCAN's rest on an extended curve. In r²SCAN the relaxation energy of Sc_Ga–F_i(+1) is from a calculated point that the curves leave out, where the carrier has partly spread.", "DD-r²SCAN": 2.73, "HISS": 3.19}, {"member": "Mn_Ga–F_i", "DD-r²SCAN": 0.44}, {"member": "Ge_Ga–F_i", "note": "+1 is never the stable charge. HSE06's, DD-r²SCAN's, HISS's and r²SCAN's rest on an extended curve.", "DD-r²SCAN": 1.75}, {"member": "Cd_Ga–F_i", "note": "Its own record has further notes. r²SCAN's rests on an extended curve.", "DD-r²SCAN": 0.47}, {"member": "Sn_Ga–F_i", "note": "HSE06's, DD-r²SCAN's, HISS's and r²SCAN's rest on an extended curve.", "DD-r²SCAN": 1.67, "HISS": 1.78, "r²SCAN": 1.37}]}, {"quantity": "the classical barrier to capturing an electron, in eV, where the level is in the gap and the curves give one under 2.5", "methods_and_checks": ["DFT, in supercells of 120 to 224 sites, with the screened hybrid HSE06, r²SCAN with 1/ε∞ of exact exchange (DD-r²SCAN), the middle-range hybrid HISS and plain r²SCAN. Each has its own band edges and its own curves, along the line between the two charges' minima. A small v is a vacancy. These missed their lab check: half of 16 in HSE06 were 0.12 to 2.3 eV where the measured activation energy is under 0.09, so a high one doesn't show that the real capture is slow."], "members": [{"member": "F_i", "note": "0 is never the stable charge. Its own record has further notes. DD-r²SCAN's rests on an extended curve.", "DD-r²SCAN": 0.04, "r²SCAN": 0.04}, {"member": "v_Ga–F_i", "note": "Its own record has further notes. HSE06's is 0.8 to 1.6, by whether the extension is straight or follows the carrier's eigenvalue, whose 0.8 is usually the nearer. HISS's rests on an extended curve. In HSE06 and HISS v_Ga–F_i(0) changes its electronic state on the way to the conduction band, probably as its remaining hole hops to the carrier's atom."}, {"member": "Li_Ga–F_i", "note": "Its own record has further notes. HSE06's and HISS's rest on an extended curve. In HSE06 and HISS Li_Ga–F_i(0) changes its electronic state on the way to the conduction band, probably as its remaining hole hops to the carrier's atom."}, {"member": "Be_Ga–F_i", "note": "Its own record has further notes."}, {"member": "B_Ga–F_i", "note": "Its own record has further notes. HSE06's is not found, as the level stops moving. In HSE06 the carrier moves to other atoms on the way to the conduction band, and the curves follow it."}, {"member": "F_i–F_i", "note": "0 is never the stable charge.", "r²SCAN": 0.01}, {"member": "Al_Ga–F_i", "note": "0 is never the stable charge. Its own record has further notes.", "DD-r²SCAN": 0.03, "HISS": 0.06, "r²SCAN": 0.04}, {"member": "P_N–F_i", "note": "0 is never the stable charge. Its own record has further notes.", "DD-r²SCAN": 0.04, "HISS": 0.04}, {"member": "Ca_Ga–F_i", "note": "Its own record has further notes. In Ca_Ga–F_i(+1), Ca has left its site. HSE06's rests on an extended curve."}, {"member": "Sc_Ga–F_i", "note": "0 is never the stable charge. Its own record has further notes.", "DD-r²SCAN": 0.07}, {"member": "Mn_Ga–F_i", "note": "HSE06's and r²SCAN's rest on an extended curve."}, {"member": "Ge_Ga–F_i", "note": "+1 is never the stable charge.", "DD-r²SCAN": 0.67}, {"member": "Cd_Ga–F_i", "note": "Its own record has further notes."}, {"member": "Sn_Ga–F_i"}]}, {"quantity": "the classical barrier to capturing a hole, in eV, where the level is in the gap and the curves give one under 2.5", "methods_and_checks": ["DFT, in supercells of 120 to 224 sites, with the screened hybrid HSE06, r²SCAN with 1/ε∞ of exact exchange (DD-r²SCAN), the middle-range hybrid HISS and plain r²SCAN. Each has its own band edges and its own curves, along the line between the two charges' minima. A small v is a vacancy. These missed their lab check: half of 16 in HSE06 were 0.12 to 2.3 eV where the measured activation energy is under 0.09, so a high one doesn't show that the real capture is slow."], "members": [{"member": "F_i", "note": "0 is never the stable charge. Its own record has further notes."}, {"member": "v_Ga–F_i", "note": "Its own record has further notes.", "r²SCAN": 0.02}, {"member": "Li_Ga–F_i", "note": "Its own record has further notes. HSE06's and DD-r²SCAN's rest on an extended curve.", "DD-r²SCAN": 0.01, "HISS": 0.0}, {"member": "Be_Ga–F_i", "note": "Its own record has further notes. HSE06's and DD-r²SCAN's rest on an extended curve."}, {"member": "B_Ga–F_i", "note": "Its own record has further notes. HSE06's, DD-r²SCAN's, HISS's and r²SCAN's rest on an extended curve."}, {"member": "F_i–F_i", "note": "0 is never the stable charge. DD-r²SCAN's and r²SCAN's rest on an extended curve."}, {"member": "Al_Ga–F_i", "note": "0 is never the stable charge. Its own record has further notes."}, {"member": "P_N–F_i", "note": "0 is never the stable charge. Its own record has further notes.", "DD-r²SCAN": 0.05, "HISS": 0.04, "r²SCAN": 0.03}, {"member": "Ca_Ga–F_i", "note": "Its own record has further notes. In Ca_Ga–F_i(+1), Ca has left its site. HSE06's is not found, as too few points count.", "DD-r²SCAN": 0.0}, {"member": "Sc_Ga–F_i", "note": "0 is never the stable charge. Its own record has further notes."}, {"member": "Mn_Ga–F_i", "note": "HSE06's and DD-r²SCAN's rest on an extended curve.", "DD-r²SCAN": 0.05, "r²SCAN": 0.0}, {"member": "Ge_Ga–F_i", "note": "+1 is never the stable charge. HSE06's and DD-r²SCAN's rest on an extended curve."}, {"member": "Cd_Ga–F_i", "note": "Its own record has further notes. DD-r²SCAN's rests on an extended curve.", "DD-r²SCAN": 0.0, "HISS": 0.0}, {"member": "Sn_Ga–F_i", "note": "HSE06's and DD-r²SCAN's rest on an extended curve."}]}]}